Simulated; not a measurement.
{"formula": "CuMg4O5", "space_group": "I4/mmm", "property": "surface energy and work function", "of": {"face": "(1 1 0)", "termination": "CuMg4O5, with CuMg4O5 at 2.11 Å beneath it as cut"}, "method": {"name": "r²SCAN on a slab", "program": "dft", "known_error": "In our r²SCAN tests on four faces of Fe and Ni, work functions were 0.25 to 1.0 eV too low, and Fe's mean surface energy matched measurement; other magnets' are untested."}, "notes": ["The slab was started in the crystal's magnetic order, and no other was tried at the face.", "The surface stress is rough: in our test on one face of a metal, it went from 0.8 to 1.9 N/m with the mesh and the thickness.", "The moments are sizes, for each element's outermost atoms, however deep those lie. Each is within a sphere whose radius is about 0.4 of its atom's shortest bond, so a change in that bond at the face changes the value by that alone.", "The cut breaks 18.2 Mg–O (2.11 Å) and 4.5 Cu–O (2.11 Å) bonds per nm², for the two new faces together.", "The slab is bare and stoichiometric. A learned potential (PET-OMat) chose its cut and starting positions, from which r²SCAN relaxed it. A reconstruction may have been missed, and no other thickness was tried.", "The remaining notes are on the crystal's structure and ground state.", "Without a U, r²SCAN can turn an insulating oxide or halide with moments into a metal.", "r²SCAN can give a metal moments that are too large, or that the real one lacks, and can choose the wrong order."], "caution": "The crystal's structure or ground state is in some doubt; see the notes after the results.", "values": {"surface_energy_J_per_m2": 0.94, "work_function_eV": 3.62, "tensile_surface_stress_averaged_over_directions_N_per_m": 3.9, "outer_atoms_move_out_from_slab_middle_A": {"Mg": -0.03, "O": 0.02, "Cu": 0.13}, "moment_within_spheres_of_topmost_atoms_μB": {"Cu": 0.55}, "their_moment_within_spheres_in_the_crystal_μB": {"Cu": 0.65}}, "structure": {"cell": {"a": 2.984, "c": 20.876}, "sites": [["Cu", "2a", 0, 0, 0], ["Mg", "4e", 0, 0, 0.1999], ["Mg", "4e", 0, 0, 0.4019], ["O", "2b", 0, 0, 0.5], ["O", "4e", 0, 0, 0.0997], ["O", "4e", 0, 0, 0.3004]], "relaxed_in": "r²SCAN", "starting_structure": "a calculated one from the Materials Project", "slab": {"atoms": 50, "thickness_A": 10.6, "surface_cell": {"a": 4.22, "b": 10.65, "gamma": 101.4}}}, "ground_state": {"method": "r²SCAN", "program": "dft", "energy_above_hull_meV_per_atom": 38, "magnetic_order": "ferromagnetic", "kind_of_order_is_decided_in_this_method": false}, "notes_on_the_results": {"notes": ["The remaining notes are on the crystal's structure and ground state.", "Learned potentials relaxed some other structures of this formula and put them higher, and DFT didn't calculate them, so one may still be lower.", "The magnetic order is undecided, since the lowest states are too close to rank with confidence.", "The Cu ions lie on a symmetry axis and, by a rough count from the net moment, may have their d level partly filled, and no run started from a Jahn–Teller distortion that alternates from ion to ion. So r²SCAN could have missed a gap that needs such a distortion, or an order of the orbitals or charges."]}, "run_times": {"this_property": ["The learned potential PET-OMat, first guess at the structure, which DFT may not use (10 atoms): 12 s on 4 vCPUs (AMD EPYC).", "The learned potential PET-OMat, screening and relaxations of candidate slabs, 3 runs (at most 96 atoms): from 41 s (1 face) to 2.9 min (14 faces) on 16 vCPUs (AMD EPYC), summing to 4.8 min.", "r²SCAN relaxation in a fixed cell, 2 runs (10 atoms, 169 k-points, spin-polarised, cell with vacuum, 4 steps): 19 to 44 s each on 4 vCPUs (Intel Xeon).", "r²SCAN single point, 2 runs (10 atoms, 361 k-points, spin-polarised, cell with vacuum): 22 to 39 s each on 4 vCPUs (AMD EPYC).", "r²SCAN single point, 5 runs (spin-polarised): from 58 s (10 atoms, 2,508 k-points) to 3.8 min (80 atoms, 57 k-points, cell with vacuum) on 16 vCPUs (AMD EPYC), summing to 11 min.", "r²SCAN single point, 2 runs (10 atoms, spin-polarised): 3.0 min (2,527 k-points) and 3.7 min (2,418 k-points) on 4 vCPUs.", "r²SCAN relaxation in a fixed cell, 4 runs (spin-polarised, cell with vacuum): from 12 s (10 atoms, 169 k-points, 4 steps) to 2.9 min (80 atoms, 26 k-points, 7 steps) on 16 vCPUs (AMD EPYC), summing to 7.0 min.", "Together these used 6.8 vCPU-hours.", "These runs were for 5 cuts of its faces together."]}}